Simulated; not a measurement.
{"formula": "MgTiO(BO3)", "space_group": "Pmc2_1", "property": "refractive index and optical absorption", "method": {"name": "r²SCAN+U by independent particles, moved to HSE06's gap, without excitons, local fields, phonons or spin–orbit coupling", "program": "dft", "known_error": "We have no test on magnets, and in our tests on 54 other crystals with direct gaps over 1.2 eV, it missed the refractive index measured below the gap by 3% on average."}, "notes": ["In a magnet one shift for all transitions is crude, and those within an ion's own shell, which colour many such crystals, are missing.", "The onsets share the error of HSE06's gap. In our tests on seven magnetic oxides of Ti or V, HSE06's gap was 0.9 to 2.2 eV wider than the measured one.", "The remaining notes are on the crystal's structure and ground state.", "r²SCAN+U can choose the wrong magnetic order, or give one to a crystal that really has none.", "A U can give moments to a compound with one d electron that really has none, as it does the metal SrVO₃, and VO₂, whose ions really pair."], "structure": {"cell": {"a": 3.151, "b": 9.43, "c": 9.321}, "sites": [["Mg", "2a", 0, 0.0544, 0], ["Mg", "2a", 0, 0.3181, 0.4773], ["Ti", "2b", 0.5, 0.1788, 0.7178], ["Ti", "2b", 0.5, 0.4482, 0.2009], ["B", "2a", 0, 0.371, 0.9312], ["B", "2b", 0.5, 0.1293, 0.2638], ["O", "2a", 0, 0.1373, 0.6002], ["O", "2a", 0, 0.2398, 0.8669], ["O", "2a", 0, 0.3818, 0.077], ["O", "2a", 0, 0.495, 0.8511], ["O", "2b", 0.5, 0.0067, 0.3476], ["O", "2b", 0.5, 0.1202, 0.1195], ["O", "2b", 0.5, 0.2619, 0.3327], ["O", "2b", 0.5, 0.3729, 0.6123]], "relaxed_in": "r²SCAN+U (U = 1.4 eV on Ti)", "starting_structure": "a calculated one from the Alexandria database"}, "values": {"refractive_index_at_long_wavelengths": 1.83, "electronic_permittivity": 3.35, "refractive_index_at_589_nm": 1.86, "refractive_index_at_589_nm_by_polarisation": {"along a": 1.85, "along b": 1.9, "along c": 1.84}, "birefringence_at_long_wavelengths": 0.047, "birefringence_at_589_nm": 0.06, "abbe_number": 30, "onset_of_direct_absorption_at_1_per_μm_eV": 2.99, "onset_above_band_gap_eV": 0.07, "onset_of_direct_absorption_at_10_per_μm_eV": 4.89, "direct_absorption_at_589_nm_per_μm": 0, "efficiency_of_an_ideal_solar_cell_0.5_μm_thick_by_direct_absorption_percent": 3.4}, "ground_state": {"method": "r²SCAN+U", "program": "dft", "energy_above_hull_meV_per_atom": 0, "magnetic_order": "antiferromagnetic"}, "notes_on_the_results": {"notes": ["Every transition is moved up by 1.04 eV, which makes the least direct gap 2.92 eV, as in HSE06. That is also its band gap.", "The transition across r²SCAN+U's least direct gap is forbidden or nearly so: its Kane energy 2|p|²/m is under 0.01 eV. No transition at that point up to 3.0 eV higher has a mean Kane energy of 1 eV.", "Some polarisation reaches 1 per μm at 2.97 eV, and each has done so by 3.37 eV. But they don't all reach it at once until 3.71 eV. By axis, it is first reached at 3.33 eV along a, 2.97 eV along b and 3.36 eV along c.", "Up to 10 eV, the mean ε₂, smoothed by 0.1 eV, has peaks of 0.18 at 3.1 eV, 0.22 at 3.7 eV and 0.61 at 4.9 eV.", "Sunlight (AM1.5G) offers 2.4 mA/cm² above the band gap of 2.92 eV, of which a film 500 nm thick on a mirror, with no reflection at its front, absorbs 1.4. With only the radiative loss of a perfect absorber with that gap, a film's efficiency would be 3.4%."]}, "run_times": {"this_property": ["HSE06 single point with band energies (56 atoms, 16 k-points, bands at 1 k-point, spin-polarised): 98 s on 32 vCPUs (Intel Xeon).", "r²SCAN+U single point with independent-particle optics (56 atoms, 72 k-points, 36-point k-mesh for the optics, 371 bands, k·p interpolation between the k-points, spin-polarised): 4.4 min on 16 vCPUs (Intel Xeon).", "r²SCAN+U single point with independent-particle optics (56 atoms, 72 k-points, 1 k-point for the optics, 113 empty bands, spin-polarised): 2.8 min on 16 vCPUs (Intel Xeon).", "Together these used 2.8 vCPU-hours."]}}